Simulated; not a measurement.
{"formula": "CsRhNp2S4", "space_group": "Cmcm", "property": "relaxed structure and formation energy", "method": {"name": "r²SCAN", "program": "dft", "known_error": "On compounds of Pa to Cm in our tests, with or without rVV10, it missed over 50 measured formation enthalpies by 0.07 to 0.08 eV per atom and 147 volumes by 2.2% on average."}, "notes": ["A learned potential took the relaxation's first steps, and DFT finished it. No distortion of lower symmetry was looked for, except any that an order of spins or orbitals brings, so the crystal may be unstable against one.", "The values with spin–orbit coupling rest on a further run, with no atom moved and the spins started along c. All the others leave it out. With Pa to Cm we haven't tested the coupling's effect on the formation energy against measurement, and it can differ much between functionals and between programs.", "The hull is built from a list of measured and predicted phases of these elements, in the same method. Most of those were relaxed by a learned potential and then loosely by DFT, which in a few left the potential's cell as it was.", "In our tests the cohesive energies of 22 transition metals missed by 0.4 eV per atom on average, and a compound carries its elements' errors in proportion.", "In our tests the cohesive energies of Th to Cm missed by up to 1 eV per atom.", "The states at the Fermi level are averaged over about 0.1 eV.", "A label such as S1 counts that element's sites, in the structure's order.", "The formation energy is relative to bcc Cs, fcc Rh, α-Np and orthorhombic S₈.", "Our list of phases has no other structure of this formula, so none was compared.", "A partly filled 5f shell has several states in r²SCAN, and a calculation can end in one that is up to 0.1 eV per atom above the lowest, with another gap and another ranking of the magnetic orders. In our tests, r²SCAN's volumes for metals with moments on uranium, plutonium or americium ran from 6% too small to 15% too large.", "The moments on neptunium are the spins alone, without the orbital moment, which opposes the spin and is usually as large or larger. The real moments on neptunium, and their order, may be quite different, and in many such metals they vanish.", "Neptunium has no stable isotope, so this crystal is radioactive.", "DFT can miss strong correlation in the 5f bands of neptunium, so the real states at the Fermi level may be quite different.", "r²SCAN can give a metal moments that are too large, or that the real one lacks, and can choose the wrong order."], "structure": {"cell": {"a": 3.963, "b": 14.454, "c": 13.986}, "sites": [["Cs", "4c", 0, 0.1017, 0.25], ["Rh", "4c", 0, 0.833, 0.25], ["Np", "8f", 0, 0.365, 0.0612], ["S", "4a", 0, 0, 0], ["S", "4c", 0, 0.415, 0.25], ["S", "8f", 0, 0.2604, 0.6051]], "relaxed_in": "r²SCAN", "before_relaxation": {"source": "a calculated one from the Alexandria database", "left_out_as_compressed": true, "compared_with": "the relaxed cell, which is over 3% larger"}}, "values": {"formation_energy_eV_per_atom": -1.66, "energy_above_hull_meV_per_atom": 78, "cohesive_energy_eV_per_atom": 4.99, "band_gap_eV": 0.0, "states_at_fermi_level_per_eV_per_atom": 0.44, "unenhanced_sommerfeld_coefficient_mJ_per_K2_per_mol_of_atoms": 1.04, "density_g_per_cm3": 6.95, "volume_Å3_per_atom": 25.03, "magnetic_order": "ferrimagnetic", "kind_of_order_is_decided_in_this_method": true, "net_moment_μB_per_formula_unit": 7.03, "formation_energy_with_spin_orbit_eV_per_atom": -1.618, "band_gap_with_spin_orbit_eV": 0.0, "states_at_fermi_level_with_spin_orbit_per_eV_per_atom": 0.4, "dimensions_of_bonding": 3, "is_polar": false, "nearest_neighbours_Å": {"Rh–S": 2.31, "Np–S": 2.74, "Cs–S": 3.35}, "neighbours": {"Cs": "8 S (2 at 3.35, 4 at 3.46 and 2 at 3.79 Å) [1 more S at 4.53 Å]", "Rh": "4 S (2 at 2.31 and 2 at 2.43 Å) and 4 Np at 3.33 Å [RhS₄ tetrahedron, angles 107 to 118°]", "Np": "6 S at 2.74 to 2.91 Å and 2 Rh at 3.33 Å [NpS₆ octahedron, angles 80 to 97°]", "S1": "4 Np at 2.91 Å and 2 Cs at 3.79 Å", "S2": "2 Rh at 2.31 Å (118° apart), 2 Np at 2.74 Å and 2 Cs at 3.35 Å", "S3": "1 Rh at 2.43 Å, 3 Np (2 at 2.76 and 1 at 2.77 Å) and 2 Cs at 3.46 Å"}, "shortest_distances_of_other_pairs_Å": {"Cs–Rh": 3.88, "Cs–Cs": 3.96, "Rh–Rh": 3.96, "Np–Np": 3.96}, "lowest_mixture_of_other_formulas": [{"formula": "Cs2Np3S6", "space_group": "C2/m", "share_of_atoms": 0.688, "formation_energy_eV_per_atom": -1.979, "structure_is_from": "Alexandria"}, {"formula": "Np2S3", "space_group": "Pnma", "share_of_atoms": 0.156, "formation_energy_eV_per_atom": -2.181, "structure_is_from": "the Materials Project"}, {"formula": "Rh", "share_of_atoms": 0.09}, {"formula": "Rh17S15", "space_group": "Pm-3m", "share_of_atoms": 0.067, "formation_energy_eV_per_atom": -0.553, "structure_is_from": "the Materials Project"}], "energy_above_that_mixture_meV_per_atom": 78}, "notes_on_the_results": {"notes": ["Through its 4 S, Rh shares edges with 4 Np, and corners with 2 Rh (Rh–S–Rh 118°) and 2 Np. Through its 6 S, Np shares edges with 2 Rh and 5 Np, and corners with 1 Rh and 3 Np (Np–S–Np 149 to 180°). That count leaves out Cs."]}, "run_times": {"relaxation_and_ground_state": ["The learned potential PET-OMat, first guess at the structure, which DFT may not use (16 atoms): 7 s on 4 vCPUs (Intel Xeon).", "r²SCAN single point (16 atoms, 24 k-points, spin-polarised): 3.4 min on 4 vCPUs (Intel Xeon).", "r²SCAN single point, 15 runs (spin-polarised): from 1.9 min (16 atoms, 180 k-points, light settings) to 32 min (32 atoms, 90 k-points, light settings) on 16 vCPUs (Intel Xeon), summing to 2.9 h.", "r²SCAN single point (32 atoms, 120 k-points, spin-polarised): 24 min on 32 vCPUs (Intel Xeon).", "r²SCAN relaxation, 2 runs (spin-polarised, 8 steps): 5.5 min (16 atoms, 96 k-points) and 18 min (32 atoms, 48 k-points) on 16 vCPUs (Intel Xeon).", "r²SCAN relaxation (32 atoms, 48 k-points, spin-polarised, 5 steps): 27 min on 32 vCPUs (Intel Xeon).", "r²SCAN single point, with its SCF unconverged, 2 runs (32 atoms, spin-polarised): 11 min (120 k-points) and 18 min (90 k-points, light settings) on 16 vCPUs (Intel Xeon).", "r²SCAN relaxation, with its SCF unconverged (32 atoms, 48 k-points, spin-polarised): 6.3 min on 16 vCPUs (Intel Xeon).", "r²SCAN single point with band energies (16 atoms, 240 k-points, bands at 124 k-points, spin-polarised): 4.6 min on 16 vCPUs (Intel Xeon).", "r²SCAN single point with density of states (16 atoms, 81 k-points, 648-point k-mesh for the density of states, spin-polarised): 3.6 min on 16 vCPUs (Intel Xeon).", "r²SCAN+SOC single point with density of states (16 atoms, 81 k-points, 648-point k-mesh for the density of states): 25 min on 16 vCPUs (Intel Xeon).", "Together these used 98 vCPU-hours."]}}